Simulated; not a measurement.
{"formula": "Ir3ZnB2", "space_group": "Pmma", "property": "Mössbauer parameters", "of": {"nucleus": "193Ir"}, "method": {"name": "r²SCAN", "program": "dft", "known_error": "These runs use's own PAW data, which differ from the ground state's."}, "notes": ["Spin–orbit coupling is left out, which can move the gradients at and beside Ir. In our tests it moved some heavy elements' by next to nothing, and Bi's in Bi₂Se₃ by over half."], "caution": "Some of these results are doubtful; see the notes after them.", "values": {"sites": {"Ir1": {"isomer_shift_mm_per_s": -0.92, "quadrupole_splitting_mm_per_s": -0.56, "Vzz_1e21_V_per_m2": -3.52, "asymmetry": 0.4, "Vzz_axis": "along b"}, "Ir2": {"isomer_shift_mm_per_s": -0.55, "quadrupole_splitting_mm_per_s": -2.05, "Vzz_1e21_V_per_m2": -12.9, "asymmetry": 0.43, "Vzz_axis": "at 53° to its shortest bond (to B)"}}, "mean_isomer_shift_mm_per_s": -0.67}, "structure": {"cell": {"a": 5.633, "b": 2.882, "c": 8.729}, "sites": [["Ir", "2a", 0, 0, 0], ["Ir", "4j", 0.0014, 0.5, 0.2874], ["Zn", "2e", 0.25, 0, 0.4937], ["B", "2e", 0.25, 0, 0.7893], ["B", "2f", 0.25, 0.5, 0.1095]], "relaxed_in": "r²SCAN", "starting_structure": "a calculated one from the Alexandria database"}, "ground_state": {"method": "r²SCAN", "program": "dft", "energy_above_hull_meV_per_atom": 17, "magnetic_order": "none"}, "notes_on_the_results": {"notes": ["The parameters are for atoms at rest. Velocities are for the γ ray of 73 keV. The splitting has the sign of eQVzz, for the ground level's tabulated quadrupole moment Q of +751 mb (Stone, IAEA, INDC(NDS)-0833, 2021). A site's number counts its element's sites in the structure's order.", "At Ir1, a coarser mesh of k-points changes the quadrupole splitting by 0.06 mm/s.", "By Löwdin's projections in the DFT code, Ir1's d orbitals hold 7.79 electrons, and dxy + dx²−y² − (dxz + dyz)/2 − dz² is −0.15, with z along the axis of Vzz; Ir2's d orbitals hold 8.04 electrons, and dxy + dx²−y² − (dxz + dyz)/2 − dz² is +0.19, with z along the axis of Vzz. These counts move charge from anions to cations, so they compare only between sites with like neighbours, and to about 0.03 electron. A positive imbalance makes Vzz more positive, but uneven p orbitals, which aren't counted, often outweigh it.", "The isomer shift is against Ir metal, from the density at the nucleus by a straight line that is fitted to the measured shifts of 7 sites. So few sites make the known error itself unsure, and five of them are complex ions, which we calculated in salts of our own choice."]}, "run_times": {"this_property": ["r²SCAN single point with electric field gradients (12 atoms, 1,280 k-points): 82 s on 4 vCPUs (Intel Xeon).", "r²SCAN single point with electric field gradients on a coarser k-mesh as a check (12 atoms, 576 k-points): 55 s on 4 vCPUs (Intel Xeon).", "r²SCAN single point (12 atoms, 576 k-points): 38 s on 4 vCPUs (AMD EPYC).", "Together these used 12 vCPU-minutes."]}}